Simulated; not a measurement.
{"formula": "ScMn2Al4", "space_group": "I4/mmm", "property": "Bader charges", "method": {"name": "r²SCAN, with Bader's analysis of the density", "program": "our DFT code", "known_error": "In our tests on over 100 crystals, our DFT code's and VASP's mean charges of an element differed by 0.01 e in the median, and by about 0.3 e at most, in perchlorates, where our DFT code's match a calculation with all the electrons."}, "notes": ["Sites are numbered by element in the order of the structure's list, and are given only where an element's atoms differ by 0.05 e or more.", "A range is over the atoms of one site, which the magnetic order or its distortion makes unlike.", "A Bader charge is not an oxidation state: in a salt it's usually smaller, and in an alloy it also counts how the atoms share the space.", "Our own script averages the atoms' charges, and gives any maximum of the density on a bond between two like atoms of a non-metal or metalloid to those atoms.", "Electrons between the atoms, as in an electride, count as an atom's unless the density has a maximum there.", "The remaining notes are on the crystal's structure and ground state.", "r²SCAN can give a metal moments that are too large, or that the real one lacks, and can choose the wrong order."], "caution": "The crystal's structure or ground state is in some doubt; see the notes after the results.", "values": {"mean_charges_e": {"Sc": 1.41, "Mn": -0.39, "Al": -0.16}, "charges_of_unlike_sites_e": {"Al": {"from": -0.22, "to": -0.1}}, "mean_basin_volumes_Å3": {"Sc": 11.9, "Mn": 15.8, "Al": 16.5}}, "structure": {"cell": {"a": 6.534, "c": 5.134}, "sites": [["Sc", "2a", 0, 0, 0], ["Mn", "4d", 0, 0.5, 0.25], ["Al", "8h", 0.3022, 0.3022, 0]], "relaxed_in": "r²SCAN", "starting_structure": "a calculated one from the Alexandria database"}, "ground_state": {"method": "r²SCAN", "program": "our DFT code", "energy_above_hull_meV_per_atom": 57, "magnetic_order": "antiferromagnetic"}, "notes_on_the_results": {"notes": ["The remaining notes are on the crystal's structure and ground state.", "The crystal's relaxation began in space group Immm with 7 atoms in the primitive cell, and ended within 0.03 Å of the higher symmetry of space group I4/mmm.", "In its magnetic order, a distortion strains the crystal by up to 0.4% and shifts atoms by up to 0.01 Å, which is averaged out in the structure that is given."]}, "run_times": {"this_property": ["Our DFT code, r²SCAN single point with Bader charges (14 atoms, 384 k-points, spin-polarised): 19 s on 16 vCPUs (AMD EPYC)."]}}